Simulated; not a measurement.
{"formula": "Hf2BC", "space_group": "Cmcm", "property": "electric field gradients and quadrupole couplings", "method": {"name": "r²SCAN", "program": "dft", "known_error": "In our tests on 74 crystals, 83 quadrupole couplings of various elements lay typically 10% from the measured ones, and within 25% four times in five, though small ones can be far off."}, "notes": ["The gradients are for atoms at rest. Vzz is the tensor's principal value of largest size. A coupling is the size of eQVzz/h, for the isotope's tabulated quadrupole moment Q (Stone, IAEA, INDC(NDS)-0833, 2021). A site's number counts its element's sites in the structure's order.", "Spin–orbit coupling is left out, which can move the gradients at and beside Hf. In our tests it moved some heavy elements' by next to nothing, and Bi's in Bi₂Se₃ by over half."], "caution": "Some of these results are doubtful; see the notes after them.", "values": {"sites": {"Hf1": {"Vzz_1e21_V_per_m2": -16.8, "asymmetry": 0.42, "isotope": "177Hf", "quadrupole_coupling_size_MHz": 1365, "highest_NQR_line_MHz": 287}, "Hf2": {"Vzz_1e21_V_per_m2": 13.8, "asymmetry": 0.02, "isotope": "177Hf", "quadrupole_coupling_size_MHz": 1128, "highest_NQR_line_MHz": 242}, "B": {"Vzz_1e21_V_per_m2": -0.67, "asymmetry": 0.1, "Vzz_axis": "along a", "isotope": "11B", "quadrupole_coupling_size_MHz": 0.661, "highest_NQR_line_MHz": 0.331}, "C": {"Vzz_1e21_V_per_m2": -0.86, "asymmetry": 0.11}}}, "structure": {"cell": {"a": 3.38, "b": 18.81, "c": 3.232}, "sites": [["Hf", "4c", 0, 0.07, 0.25], ["Hf", "4c", 0, 0.3085, 0.25], ["B", "4c", 0, 0.4736, 0.25], ["C", "4c", 0, 0.1888, 0.25]], "relaxed_in": "r²SCAN", "starting_structure": "a calculated one from the Alexandria database"}, "ground_state": {"method": "r²SCAN", "program": "dft", "energy_above_hull_meV_per_atom": 45, "magnetic_order": "none"}, "notes_on_the_results": {"notes": ["By Löwdin's projections, B's p orbital along the axis of Vzz holds 0.98 electrons, and the two across it 0.86 each on average. These counts move charge from anions to cations, so they compare only between sites with like neighbours, and to about 0.03 electron. In our tests an imbalance of under 0.2 electron followed the gradient poorly.", "At Hf1, Hf2 and C, a coarser mesh of k-points may change the gradient by up to a quarter, or by 0.04 × 10²¹ V/m² where it is small."]}, "run_times": {"this_property": ["r²SCAN single point with electric field gradients, 2 runs (8 atoms): 14 s (1,920 k-points) and 31 s (3,744 k-points) on 16 vCPUs (AMD EPYC).", "r²SCAN single point (8 atoms, 880 k-points): 29 s on 4 vCPUs (AMD EPYC).", "Together these used 14 vCPU-minutes."]}}